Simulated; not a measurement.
{"formula": "PuZrF7", "space_group": "P2_1", "property": "effective masses", "method": {"name": "r²SCAN without spin–orbit coupling or phonons, as the bare bands' conductivity masses, averaged over each edge's carriers at 300 K", "program": "The DFT code and BoltzTraP2 26.3.1"}, "notes": ["A carrier's mass is the harmonic mean over directions.", "The distance to the next band is the least at one k-point, among the states within 0.1 eV of the edge.", "A density-of-states mass is that of one band with both spins which would hold as many carriers.", "The moments are held in their order, which a real crystal may have lost at 300 K. Another order, even of nearly the same energy, can halve or double a heavy mass.", "Values are capped at 50 mₑ. A heavier mass is only rough, and the interpolation's noise can make it far too light.", "In reality an actinide's 5f bands are much changed by spin–orbit coupling and by correlation, which are left out, so the figures for any edge that is made of them are only a rough guide.", "The remaining notes are on the crystal's structure and ground state.", "A partly filled 5f shell has several states in r²SCAN, and a calculation can end in one that is up to 0.1 eV per atom above the lowest, with another gap and another ranking of the magnetic orders.", "r²SCAN puts the filled 5f levels of plutonium too high and the empty ones too low, so the real gap may be much wider than r²SCAN's, as it was by 1.5 to 2 eV in our tests of three dioxides.", "With spin–orbit coupling a gap in r²SCAN is usually too narrow, so it needn't be nearer the real one than the gap without.", "r²SCAN can choose the wrong magnetic order, or give one to a crystal that really has none."], "caution": "Some of these results are doubtful; see the notes after them.", "structure": {"cell": {"a": 6.241, "b": 5.849, "c": 8.498, "beta": 101.99}, "sites": [["Pu", "2a", 0.1653, 0, 0.182], ["Zr", "2a", 0.303, 0.0103, 0.7183], ["F", "2a", 0.0654, 0.6827, 0.0218], ["F", "2a", 0.0516, 0.7938, 0.7105], ["F", "2a", 0.1053, 0.2835, 0.7181], ["F", "2a", 0.2517, 1.0043, 0.4785], ["F", "2a", 0.3564, 0.0174, 0.962], ["F", "2a", 0.4507, 0.7368, 0.2791], ["F", "2a", 0.4697, 0.2591, 0.2594]], "relaxed_in": "r²SCAN", "starting_structure": "a guess, made by putting other elements into another crystal's structure, and relaxing or resizing it with learned potentials"}, "values": {"electron_mass_mₑ": "over 50", "electron_masses_by_direction_mₑ": {"at 11° from a": "over 50", "along b": "over 50", "at 11° from the normal to the ab plane": "over 50"}, "electron_density_of_states_mass_mₑ": 15, "effective_density_of_conduction_states_at_300_K_per_cm3": 1.4e+21, "conduction_bottom_at": "Γ", "distance_to_the_next_conduction_band_of_its_spin_eV": 0.0, "distance_to_the_conduction_bottom_of_the_other_spin_eV": 1.35, "hole_mass_mₑ": "over 50", "hole_masses_by_direction_mₑ": {"along b": "over 50", "normal to the bc plane": "over 50", "along c": "over 50"}, "hole_density_of_states_mass_mₑ": 29, "effective_density_of_valence_states_at_300_K_per_cm3": 4e+21, "valence_top_at": "Γ", "distance_to_the_next_valence_band_of_its_spin_eV": 0.0, "distance_to_the_valence_top_of_the_other_spin_eV": "over 3"}, "ground_state": {"method": "r²SCAN", "program": "dft", "energy_above_hull_meV_per_atom": 48, "magnetic_order": "ferromagnetic", "kind_of_order_is_decided_in_this_method": false}, "notes_on_the_results": {"notes": ["Electrons, whose edge lies at Γ: 53 mₑ at 11° from a, 54 along b and 100 at 11° from the normal to the ab plane, with a harmonic mean of 63. Their density-of-states mass, that of one band with both spins which would hold as many carriers as all their valleys do, is 14.9 mₑ. At the edge's own wavevector, the next band of its spin lies 0.02 eV higher. Among the states within 0.1 eV of the edge, that vertical distance falls to zero. The other spin's edge lies about 1.35 eV higher.", "Holes, whose edge lies at Γ: 400 mₑ along b, 430 normal to the bc plane and 900 along c, with a harmonic mean of 510. Their density-of-states mass, that of one band with both spins which would hold as many carriers as all their valleys do, is 29.2 mₑ. At the edge's own wavevector, the next band of its spin lies 0.02 eV lower. Among the states within 0.1 eV of the edge, that vertical distance falls to zero. The other spin's edge lies about 4.72 eV lower.", "The gap of these bands, 1.01 eV, is well under HSE06's, 3.62, so their edges may be other states than the real ones, or have other shapes.", "The remaining notes are on the crystal's structure and ground state.", "The ground state's moments on plutonium are the spins alone, without the orbital moments that spin–orbit coupling brings. The real moments on plutonium, and their order, may be quite different, or they may vanish.", "The magnetic order is undecided, since the lowest states are too close to rank with confidence."], "on_the_method": {"known_error": "We have no test on magnets or on bands as narrow as its electrons' and holes', whose masses depend strongly on the functional, and whose real carriers often hop as small polarons."}}, "run_times": {"this_property": ["r²SCAN single point with band energies, 4 runs (18 atoms, 144 k-points, spin-polarised): from 5.5 min (bands at 56 k-points) to 13 min (bands at 320 k-points) on 16 vCPUs (Intel Xeon), summing to 31 min.", "BoltzTraP2, band interpolation and Boltzmann transport (18 atoms, 10 bands, 56 irreducible k-points): 5 s on 4 vCPUs (Intel Xeon).", "Together these used 8.4 vCPU-hours."]}}